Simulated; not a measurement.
{"formula": "Sc3Ag4Al4", "space_group": "Immm", "property": "plasma frequency and Fermi velocity", "method": {"name": "r²SCAN", "program": "The DFT code and BoltzTraP2 26.3.1", "known_error": "In our tests on 28 metals, its plasma frequencies missed the measured ones by 13% in the median and were mostly too high, most of all in the magnets Fe and FeSn, at 1.7 and 2.6 times the measured."}, "notes": ["BoltzTraP2 interpolated the bands from 1371 irreducible k-points. The sums over the Fermi surface are at 300 K, without spin–orbit coupling. The plasma frequency is Drude's, unscreened. All electrons are taken to have one mean free path λ, which isn't calculated. Correlations that make electrons heavier are left out."], "structure": {"cell": {"a": 3.201, "b": 4.528, "c": 27.87}, "sites": [["Sc", "2a", 0, 0, 0], ["Sc", "4j", 0.5, 0, 0.3595], ["Ag", "4i", 0, 0, 0.2658], ["Ag", "4j", 0.5, 0, 0.0923], ["Al", "4i", 0, 0, 0.4533], ["Al", "4j", 0.5, 0, 0.1849]], "relaxed_in": "r²SCAN", "starting_structure": "a calculated one from the Alexandria database"}, "values": {"plasma_frequency_eV": 3.99, "rms_fermi_velocity_1e5_m_per_s": 4.63, "resistivity_times_mean_free_path_1e-16_ohm_m2": 16.0, "lowest_plasma_frequency_eV": 2.44, "highest_plasma_frequency_eV": 5.41, "resistivity_times_mean_free_path_along_best_axis_1e-16_ohm_m2": 9.84, "resistivity_times_mean_free_path_along_worst_axis_1e-16_ohm_m2": 36.6}, "ground_state": {"method": "r²SCAN", "program": "dft", "energy_above_hull_meV_per_atom": 36, "magnetic_order": "none"}, "notes_on_the_results": {"notes": ["The plasma frequency is 5.41 eV along a, 3.52 along b and 2.44 along c, with a root mean square of 3.99. On their own k-mesh, these sums have 0.52 states per eV and atom at the Fermi level.", "The resistivity times λ is 9.84 × 10⁻¹⁶ Ω m² along a, 17.1 along b and 36.6 along c, with a harmonic mean of 16.0."]}, "run_times": {"this_property": ["r²SCAN single point with band energies, 8 runs (11 atoms, 240 k-points): from 11 s (bands at 83 k-points) to 58 s (bands at 686 k-points) on 16 vCPUs (AMD EPYC), summing to 3.2 min.", "BoltzTraP2, band interpolation and Boltzmann transport, 4 runs (11 atoms, 9 bands): from 4 s (83 irreducible k-points) to 15 s (1,371 irreducible k-points) on 4 vCPUs (AMD EPYC), summing to 30 s.", "Together these used 53 vCPU-minutes."]}}